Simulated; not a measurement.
{"formula": "Ba6IrS2I3", "space_group": "C2/m", "property": "magnetic ground state among collinear orders", "method": {"name": "r²SCAN+rVV10", "program": "dft", "known_error": "On insulators without a U in our tests, it told rightly whether a magnet has a net moment or is an antiferromagnet in 124 of 135, missed measured ordered moments by 0.4 μB on average, and gave an order to 9 of 22 that really have none. Its competing phases and elements may have used any of our builds. Put on one zero, their energies agreed within 0.13 meV per atom in nine of ten, but about one magnetic run in fifty ended in another state."}, "notes": ["The moments are spins alone, and a site's is that within a sphere whose radius is about 0.4 of its atom's shortest bond.", "A label such as Ba1 counts that element's sites, in the structure's order.", "The values leave out spin–orbit coupling."], "caution": "Some of these results are doubtful; see the notes after them.", "structure": {"cell": {"a": 8.051, "b": 13.796, "c": 8.658, "beta": 107.94}, "sites": [["Ba", "4i", 0.2544, 0, 0.7965], ["Ba", "8j", 0.2238, 0.1601, 0.1976], ["Ir", "2a", 0, 0, 0], ["S", "4g", 0, 0.3347, 0], ["I", "2d", 0, 0.5, 0.5], ["I", "4h", 0, 0.1713, 0.5]], "relaxed_in": "r²SCAN+rVV10", "starting_structure": "a calculated one from the Alexandria database"}, "values": {"magnetic_order": "antiferromagnetic", "kind_of_order_is_decided_in_this_method": true, "net_moment_μB_per_formula_unit": 0.0, "site_moments_μB": {"Ba1": [0.06, -0.06], "Ba2": [0.07, -0.07, 0.05, -0.05], "Ir": [0.14, -0.14], "I2": [0.01, -0.01]}, "list_of_orders": [{"order": "the ground state's order (spins opposed in half of the Ir–Ir pairs at 7.99 Å and none at 8.68 Å)", "energy_meV_per_magnetic_atom": -21}, {"order": "spins opposed in half of the Ir–Ir pairs at 7.99 Å and all at 8.68 Å", "energy_meV_per_magnetic_atom": -8.1}, {"order": "spins opposed in none of the Ir–Ir pairs at 7.99 Å and all at 8.68 Å", "energy_meV_per_magnetic_atom": -3.7}, {"order": "spins opposed in all of the Ir–Ir pairs at 7.99 Å and none at 8.68 Å", "energy_meV_per_magnetic_atom": -3.7}, {"order": "parallel spins", "energy_meV_per_magnetic_atom": 0}]}, "ground_state": {"method": "r²SCAN+rVV10", "program": "dft", "energy_above_hull_meV_per_atom": 4}, "notes_on_the_results": {"notes": ["By their coarse meshes of k-points, the list's energies can be several meV off.", "Spins are opposed in half of the Ir–Ir pairs at 7.99 Å and in all at 8.05 Å. Each spin is spread over several atoms or lies between them. The spin density's absolute value adds up to 2.02 μB per formula unit, and the moments within atomic spheres, without their signs, to 0.53. The state that counts as parallel spins has a net moment of 1.93 μB per formula unit.", "This is the lowest state found from 16 collinear starts. The list's distances and energies, per Ir, are from rougher runs with fewer k-points, on the structure relaxed from parallel spins. With the two compared states relaxed and with the full k-points, this state lies 25 meV per Ir below parallel spins. Most of the moment lies outside the spheres of the atoms that count as magnetic, so these energies aren't couplings between those atoms' spins. The list leaves out the starts that lost their opposed spins, or that were compared only on other k-points, and some higher states. On the structure relaxed from parallel spins, this order lies 13.6 meV per Ir below them with the full k-points, and 13.4 below them with a finer mesh.", "In its magnetic order, a distortion strains the crystal by up to 0.8% and shifts atoms by up to 0.08 Å, which is averaged out in the structure that is given.", "The ground state's band edges weren't searched for again with spin–orbit coupling, so its gap with that may be too wide.", "In r²SCAN+rVV10, a gap as narrow as this crystal's is often half the real one, or less."]}}